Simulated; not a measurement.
{"formula": "Sc5HfIn2", "space_group": "Pbam", "property": "Bader charges", "method": {"name": "r²SCAN, with Bader's analysis of the density", "program": "our DFT code", "known_error": "In our tests on over 100 crystals, our DFT code's and VASP's mean charges of an element differed by 0.01 e in the median, and by about 0.3 e at most, in perchlorates, where our DFT code's match a calculation with all the electrons."}, "notes": ["Sites are numbered by element in the order of the structure's list, and are given only where an element's atoms differ by 0.05 e or more.", "A Bader charge is not an oxidation state: in a salt it's usually smaller, and in an alloy it also counts how the atoms share the space.", "Our own script averages the atoms' charges, and gives any maximum of the density on a bond between two like atoms of a non-metal or metalloid to those atoms.", "Electrons between the atoms, as in an electride, count as an atom's unless the density has a maximum there.", "The values leave out spin–orbit coupling.", "The remaining notes are on the crystal's structure and ground state.", "r²SCAN can give a metal moments that are too large, or that the real one lacks, and can choose the wrong order."], "structure": {"cell": {"a": 6.38, "b": 12.761, "c": 4.495}, "sites": [["Sc", "2a", 0, 0, 0], ["Sc", "4g", -0.0024, 0.251, 0], ["Sc", "4h", 0.2474, 0.6229, 0.5], ["Hf", "2c", 0, 0.5, 0], ["In", "4h", 0.2506, 0.875, 0.5]], "relaxed_in": "r²SCAN", "starting_structure": "a calculated one from the Alexandria database"}, "values": {"mean_charges_e": {"Sc": 1.01, "Hf": -0.7, "In": -2.18}, "charges_of_unlike_sites_e": {"Sc1": 1.02, "Sc2": 0.97, "Sc3": 1.04}, "mean_basin_volumes_Å3": {"Sc": 15.6, "Hf": 30.6, "In": 37.3}}, "ground_state": {"method": "r²SCAN", "program": "our DFT code", "energy_above_hull_meV_per_atom": 63, "magnetic_order": "ferromagnetic"}, "run_times": {"this_property": ["Our DFT code, r²SCAN single point with Bader charges (16 atoms, 240 k-points, spin-polarised): 72 s on 16 vCPUs (AMD EPYC)."]}}